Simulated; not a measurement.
{"formula": "Bi2SbSe3", "space_group": "P-3m1", "property": "orbital make-up of the electronic states", "method": {"name": "r²SCAN+rVV10, with Löwdin's projections of the states", "program": "our DFT code", "known_error": "In our tests on 61 crystals, our DFT code and VASP agreed within 0.05 eV on a centre and 1 point on a share nine times in ten, but another choice of orbitals often changes a share by 10 to 60% of itself, and typically moves a centre by 0.1 eV, or by 0.3 for an early metal's d and 0.7 for a metal's p."}, "notes": ["Our DFT code projects the states on free atoms' orbitals, made orthogonal by Löwdin's method, and our own script averages over energy, so counts and shares are approximate.", "A shell's centre is the mean energy of the middle 80% of its filled states, over all its element's atoms, and its marks are the means around their 10% and 90% points. Its count includes its share of the bonds, so a formally empty shell has one too.", "Energies are from the Fermi level, and states are counted down to −17 eV. A shell may have gaps between its marks, so its centre is a mean and needn't be a level. Weight in a distant band can pull a mark far out, and the centre too.", "Densities of states are of both spins, and are converged to about 5%, except beside narrow peaks and in dips. Those at the Fermi level are averaged over about 0.1 eV, so beside a steep edge they take in its tail.", "The rest of the states lies in shells that aren't named, such as most elements' outer s, or in no orbital, as between the atoms.", "These states are calculated without spin–orbit coupling, which would split Bi 6p, Sb 5p and Se 4p."], "values": {"filled_shells": {"Bi 6s": {"electrons_per_atom": 2.0, "centre_eV": -11.21, "lower_mark_eV": -14.5, "upper_mark_eV": -4.8}, "Bi 6p": {"electrons_per_atom": 2.4, "centre_eV": null, "lower_mark_eV": null, "upper_mark_eV": -2.5}, "Sb 5s": {"electrons_per_atom": 1.8, "centre_eV": -8.86, "lower_mark_eV": -11.5, "upper_mark_eV": -3.8}, "Sb 5p": {"electrons_per_atom": 3.1, "centre_eV": -2.76, "lower_mark_eV": null, "upper_mark_eV": -0.9}, "Se 4p": {"electrons_per_atom": 4.5, "centre_eV": -3.22, "lower_mark_eV": -5.9, "upper_mark_eV": -1.6}}, "states_at_the_fermi_level_per_eV_per_atom": 0.041, "mean_states_per_eV_per_atom_in_ranges_from_the_fermi_level": {"−1.5 to 0 eV": 0.27, "−0.3 to 0 eV": 0.083, "0 to 0.3 eV": 0.018, "0 to 1.5 eV": 0.37}, "shares_at_the_fermi_level_percent": {"Bi 6p": 43, "Sb 5p": 29, "Se 4p": 12, "Sb 5s": 4, "Bi 6s": 1, "the rest": 11}, "states_at_the_fermi_level_per_eV_per_atom_of_its_element": {"Bi 6s": 0.001, "Bi 6p": 0.053, "Sb 5s": 0.01, "Sb 5p": 0.071, "Se 4p": 0.01}}, "structure": {"cell": {"a": 4.172, "c": 23.536}, "sites": [["Bi", "2c", 0, 0, 0.1242], ["Bi", "2d", "1/3", "2/3", 0.2867], ["Sb", "2d", "1/3", "2/3", 0.5334], ["Se", "2c", 0, 0, 0.3527], ["Se", "2d", "1/3", "2/3", 0.059], ["Se", "2d", "1/3", "2/3", 0.794]], "relaxed_in": "r²SCAN+rVV10", "starting_structure": "a calculated one, made by putting other elements into a structure from the Materials Project or the Crystallography Open Database and relaxing it with the learned potential PET-OMat"}, "ground_state": {"method": "r²SCAN+rVV10", "program": "our DFT code", "energy_above_hull_meV_per_atom": 5, "magnetic_order": "none"}, "notes_on_the_results": {"notes": ["Part of Bi 6p lies far down, among the s bands, which pull its lower mark down to −11.5 eV, and can pull its centre too, which comes out at −4.69 eV, so neither is given as a value.", "Part of Sb 5p lies far down, among the s bands, which pull its lower mark down to −7.5 eV, so that isn't given as a value.", "Within 1.5 eV of the Fermi level the density of states, per eV and atom and averaged over about 0.1 eV, is highest (0.86) at −1.45 eV. Within 1.5 eV of the Fermi level it is lowest (0.016) at +0.15 eV.", "The remaining notes are on the crystal's structure and ground state.", "Spin–orbit coupling takes the ground state's density of states at the Fermi level from 0.04 to 0.10 per eV per atom."]}, "run_times": {"this_property": ["Our DFT code, r²SCAN+rVV10 single point with density of states (12 atoms, 300 k-points, 972-point k-mesh for the density of states): 33 s on 16 vCPUs (AMD EPYC)."]}}